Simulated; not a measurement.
{"formula": "Rb3Cu2ZnF9", "space_group": "C2", "property": "magnetic ground state among collinear orders", "method": {"name": "r²SCAN+U (U = 3 eV on Cu)", "program": "dft", "known_error": "It can choose the wrong order, or give one to a crystal that really has none, and on three antiferromagnets of divalent Cu in our tests, r²SCAN with a U made the strongest coupling 1.3 to 1.9 times the measured one. Its competing phases and elements may have used any of our builds. Put on one zero, their energies agreed within 0.13 meV per atom in nine of ten, but about one magnetic run in fifty ended in another state."}, "notes": ["The moments are spins alone, and a site's is that within a sphere whose radius is about 0.4 of its atom's shortest bond.", "A label such as F5 counts that element's sites, in the structure's order.", "In our tests on five chlorides and bromides, the gap in r²SCAN with a U was up to 1.5 eV too narrow. We have tested no fluoride, whose gap may be several eV too narrow.", "With a U, an order of the d orbitals can distort a crystal far more than it really does."], "caution": "Some of these results are doubtful; see the notes after them.", "values": {"magnetic_order": "antiferromagnetic", "kind_of_order_is_decided_in_this_method": true, "net_moment_μB_per_formula_unit": 0.0, "site_moments_μB": {"Cu": [0.79, -0.79], "F5": [0.06, -0.06], "F4": [0.04, -0.04], "F3": [0.04, -0.04]}, "list_of_orders": [{"order": "the ground state's order (spins opposed in all of the Cu–Cu pairs at 4.03 Å, none at 4.21 Å, none at 5.77 Å and all at 5.79 Å)", "energy_meV_per_magnetic_atom": -11.4}, {"order": "spins opposed in all of the Cu–Cu pairs at 4.03 Å, none at 4.21 Å, all at 5.77 Å and 4/5 at 5.79 Å", "energy_meV_per_magnetic_atom": -11.1}, {"order": "spins opposed in all of the Cu–Cu pairs at 4.03 Å, all at 4.21 Å, all at 5.77 Å and 1/5 at 5.79 Å", "energy_meV_per_magnetic_atom": -7.1}, {"order": "spins opposed in all of the Cu–Cu pairs at 4.03 Å, all at 4.21 Å, none at 5.77 Å and none at 5.79 Å", "energy_meV_per_magnetic_atom": -7.0}, {"order": "parallel spins", "energy_meV_per_magnetic_atom": 0}]}, "structure": {"cell": {"a": 9.958, "b": 5.882, "c": 7.144, "beta": 91.8}, "sites": [["Rb", "2a", 0, 0, 0], ["Rb", "4c", 0.168, 0.5124, 0.6687], ["Cu", "4c", 0.1633, 0.5038, 0.1705], ["Zn", "2b", 0, 0.0145, 0.5], ["F", "2a", 0, 0.4903, 0], ["F", "4c", 0.078, 0.7797, 0.3377], ["F", "4c", 0.0844, 0.274, 0.3301], ["F", "4c", 0.172, 0.0154, 0.6661], ["F", "4c", 0.2409, 0.7212, 0.0116]], "relaxed_in": "r²SCAN+U (U = 3 eV on Cu)", "starting_structure": "a calculated one from the Alexandria database"}, "ground_state": {"method": "r²SCAN+U", "program": "dft", "energy_above_hull_meV_per_atom": 14}, "notes_on_the_results": {"notes": ["By their coarse meshes of k-points, the list's energies can be several meV off.", "The crystal's relaxation began in space group P-3m1 with 15 atoms in the primitive cell, and didn't keep that symmetry.", "Spins are opposed in all of the Cu–Cu pairs at 4.00 Å and in none at 4.22 Å. The spins form (100) layers 1.7 to 3.3 Å apart, two up and two down. The pairs that F bridges at over 140° are Cu–F–Cu at 4.00 Å (175°), all opposed; and Cu–F–Cu at 4.22 Å (177°), all parallel.", "This is the lowest state found from ten collinear starts. The list's distances and energies, per Cu, are from rougher runs with fewer k-points, on the structure relaxed from parallel spins. With the two compared states relaxed and with the full k-points, this state lies 12.1 meV per Cu below parallel spins. The list leaves out further states, from −0.4 up.", "The electrons with a U may settle in several states, and this is the lowest that a search found in this cell. The orbitals with a U have less symmetry than the starting structure, and the atoms were free to follow. A run that starts from free atoms' orbitals, with high parallel spins, ends instead in a metal. That lies 38 meV per atom above the lowest state that a search of the orbitals finds, with both on a starting guess that a learned potential had relaxed and DFT hadn't."]}}